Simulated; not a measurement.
{"formula": "K6O(PO4)Cl", "space_group": "F-43m", "property": "orbital make-up of the electronic states", "method": {"name": "r²SCAN, with Löwdin's projections of the states", "program": "our DFT code", "known_error": "In our tests on 61 crystals, our DFT code and VASP agreed within 0.05 eV on a centre and 1 point on a share nine times in ten, but another choice of orbitals often changes a share by 10 to 60% of itself, and typically moves a centre by 0.1 eV, or by 0.3 for an early metal's d and 0.7 for a metal's p."}, "notes": ["Our DFT code projects the states on free atoms' orbitals, made orthogonal by Löwdin's method, and our own script averages over energy, so counts and shares are approximate.", "A shell's centre is the mean energy of the middle 80% of its filled states, over all its element's atoms, and its marks are the means around their 10% and 90% points. Its count includes its share of the bonds, so a formally empty shell has one too.", "What a shell has below the lowest energy that is counted, as in the 2s bands of N, O and F, is left out, so its count can be short.", "Energies are from the valence-band top, and states are counted down to −12 eV, or −17 for K 3p. A shell may have gaps between its marks, so its centre is a mean and needn't be a level. Weight in a distant band can pull a mark far out, and the centre too.", "The shares of the highest filled and the lowest empty state are means over any states that are degenerate with them. Those within 0.3 eV can differ, since a flatter band nearby can outweigh that state.", "The remaining notes are on the crystal's structure and ground state.", "The gap in r²SCAN is typically 20 to 30% too narrow, by our tests."], "caution": "Some of these results are doubtful; see the notes after them.", "values": {"filled_shells": {"K 3p": {"electrons_per_atom": 6.0, "centre_eV": -13.29, "lower_mark_eV": -13.6, "upper_mark_eV": -13.0}, "P 3p": {"electrons_per_atom": 1.1, "centre_eV": -5.37, "lower_mark_eV": -5.4, "upper_mark_eV": -4.0}, "O 2p": {"electrons_per_atom": 5.2, "centre_eV": -2.39, "lower_mark_eV": -5.7, "upper_mark_eV": 0.0}, "Cl 3p": {"electrons_per_atom": 5.8, "centre_eV": -3.18, "lower_mark_eV": -3.3, "upper_mark_eV": -3.0}}, "shares_within_0.3_eV_of_the_valence_band_top_percent": {"O 2p": 90, "the rest": 10}, "shares_within_0.3_eV_of_the_conduction_band_bottom_percent": {"O 2p": 2, "Cl 3p": 1, "the rest": 98}, "shares_of_the_highest_filled_state_percent": {"O 2p": 91, "the rest": 9}, "shares_of_the_lowest_empty_state_percent": {"the rest": 100}}, "structure": {"cell": {"a": 10.489}, "sites": [["K", "24f", 0.2395, 0, 0], ["P", "4c", 0.25, 0.25, 0.25], ["O", "4a", 0, 0, 0], ["O", "16e", 0.3356, 0.3356, 0.3356], ["Cl", "4d", 0.75, 0.75, 0.75]], "relaxed_in": "r²SCAN", "starting_structure": "a calculated one, made by putting other elements into a structure from the Materials Project or the Crystallography Open Database and relaxing it with the learned potential PET-OMat"}, "ground_state": {"method": "r²SCAN", "program": "our DFT code", "energy_above_hull_meV_per_atom": 66, "magnetic_order": "none"}, "notes_on_the_results": {"notes": ["The highest energy at which K 3p holds most of the states is −12.63 eV, and the next band begins 4.80 eV above that.", "The rest of the states lies in shells that aren't named, such as most elements' outer s, or in no orbital, as between the atoms. At the conduction-band bottom it is so large that the named shells are a poor description. Most metals' empty p shells aren't projected on, so their neighbours' counts and shares take in part of that weight."]}, "run_times": {"this_property": ["Our DFT code, r²SCAN single point with density of states (13 atoms, 4×4×4 k-mesh, 9×9×9 k-mesh for the density of states): 10 s on 16 vCPUs (Intel Xeon)."]}}